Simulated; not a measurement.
{"formula": "Ni3S4", "space_group": "Fd-3m", "property": "Raman spectrum", "method": {"name": "harmonic modes at Γ, from force constants by displacements in r²SCAN", "program": "The DFT code, with our own scripts for the modes and their symmetries", "known_error": "In our tests on 8 metals, half of 23 measured Raman lines were met within 2.1%, but three were 13 to 15% off."}, "notes": ["Only a few kinds of bond are examined in naming a mode's motion, so it may also stretch others.", "The lines' areas aren't calculated.", "Scattering by magnons is left out.", "The k-points can move a metal's low modes far: in our tests a denser mesh raised one by half in one metal, and made a large imaginary one real in another.", "The remaining notes are on the crystal's structure and ground state.", "Without a U, r²SCAN can turn an insulating sulfide or selenide with moments into a metal, as r²SCAN did GaV₄S₈ in our tests, though most such metals had no gap in HSE06 either."], "caution": "Some of these results are doubtful; see the notes after them.", "values": {"lines_allowed_by_symmetry": 5, "strongest_line_cm-1": null, "strongest_line_percent_of_area": null, "strongest_line_efficiency_1e-9_per_cm_per_sr": null, "total_efficiency_1e-9_per_cm_per_sr": null, "lines": [{"frequency_cm-1": 148, "symmetry": "T2g", "kinetic_energy_and_motion": "Ni 73%, S 27%"}, {"frequency_cm-1": 234, "symmetry": "Eg", "kinetic_energy_and_motion": "S 100%"}, {"frequency_cm-1": 293, "symmetry": "T2g", "kinetic_energy_and_motion": "S 79%, Ni 21%; stretches Ni–S"}, {"frequency_cm-1": 349, "symmetry": "T2g", "kinetic_energy_and_motion": "S 94%; stretches Ni–S"}, {"frequency_cm-1": 398, "symmetry": "A1g", "kinetic_energy_and_motion": "S 100%; stretches Ni–S"}], "optical_modes_by_where_symmetry_allows_them": {"Raman": "A1g + Eg + 3T2g", "infrared": "4T1u", "neither Raman nor infrared": "2A2u + 2Eu + T1g + 2T2u"}}, "structure": {"origin_choice": 2, "cell": {"a": 9.42}, "sites": [["Ni", "8a", 0.125, 0.125, 0.125], ["Ni", "16d", 0.5, 0.5, 0.5], ["S", "32e", 0.2582, 0.2582, 0.2582]], "relaxed_in": "r²SCAN", "starting_structure": "a measured one from the Crystallography Open Database"}, "ground_state": {"method": "r²SCAN", "program": "dft", "energy_above_hull_meV_per_atom": 0, "magnetic_order": "ferrimagnetic"}, "notes_on_the_results": {"notes": ["In r²SCAN the crystal has no gap, so any laser would be in resonance.", "A separate calculation of its harmonic spectrum, by frozen waves, found no imaginary mode at its own wavevectors.", "The remaining notes are on the crystal's structure and ground state.", "DFT often gives a metal weak moments that the real one lacks, so this one's may not be real."]}, "run_times": {"this_property": ["r²SCAN finite-difference Γ-point phonons with their ground state (14 atoms, 432 k-points, spin-polarised): 4.2 min on 16 vCPUs (AMD EPYC)."]}}